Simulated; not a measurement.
{"formula": "K2ReBrCl6", "space_group": "P1", "property": "relaxed structure and formation energy", "method": {"name": "r²SCAN+rVV10", "program": "dft"}, "notes": ["DFT took every step of the relaxation. No distortion of lower symmetry was looked for, except any that an order of spins or orbitals brings, so the crystal may be unstable against one.", "The values with spin–orbit coupling rest on a further run, with no atom moved and the spins started along c. All the others leave it out.", "The hull is built from a list of measured and predicted phases of these elements, in the same method. Most of those were relaxed by a learned potential and then loosely by DFT, which in a few left the potential's cell as it was.", "In our tests the cohesive energies of 22 transition metals missed by 0.4 eV per atom on average, and a compound carries its elements' errors in proportion.", "A label such as K1 counts that element's sites, in the structure's order.", "The formation energy is relative to bcc K, hcp Re, solid Br₂ and Cl₂ molecules.", "Our list of phases has no other structure of this formula, so none was compared.", "Its gap is called direct or indirect in the zone of the magnetic cell, which is twice as large as the crystal's primitive cell and folds its bands.", "Without a U, the gap in r²SCAN+rVV10 of a compound with moments on an open d shell can be several times too narrow.", "The magnetic orders were compared without spin–orbit coupling, which is strong on Re, and can change which is lowest.", "r²SCAN+rVV10 can choose the wrong magnetic order, or give one to a crystal that really has none."], "caution": "Some of these results are doubtful; see the notes after them.", "values": {"formation_energy_eV_per_atom": -1.343, "energy_above_hull_meV_per_atom": 128, "cohesive_energy_eV_per_atom": 3.26, "band_gap_eV": 0.36, "gap_is_direct": false, "least_direct_gap_eV": 0.38, "density_g_per_cm3": 2.86, "volume_Å3_per_atom": 32.3, "magnetic_order": "antiferromagnetic", "kind_of_order_is_decided_in_this_method": true, "net_moment_μB_per_formula_unit": 0.0, "formation_energy_with_spin_orbit_eV_per_atom": -1.339, "band_gap_with_spin_orbit_eV": 0.33, "dimensions_of_bonding": 3, "is_polar": true, "nearest_neighbours_Å": {"Re–Cl": 2.29, "K–Cl": 3.08, "Br–Cl": 3.09}, "neighbours": {"K1": "7 Cl at 3.08 to 3.43 Å and 1 Br at 3.15 Å [2 more Cl at 3.94 to 3.96 Å]", "K2": "6 Cl at 3.12 to 3.36 Å and 2 Br at 3.30 and 3.36 Å", "Re": "6 Cl at 2.29 to 2.38 Å [ReCl₆ octahedron, angles 87 to 93°]", "Br": "1 Cl at 3.09 Å and 3 K (1 at 3.15, 1 at 3.30 and 1 at 3.36 Å)", "Cl1, Cl2, Cl3, Cl5 and Cl6": "1 Re at 2.29 to 2.35 Å and 2 K at 3.08 to 3.36 Å", "Cl4": "1 Re at 2.38 Å and 3 K (1 at 3.21, 1 at 3.34 and 1 at 3.43 Å)"}, "shortest_distances_of_other_pairs_Å": {"K–Re": 3.95}, "lowest_mixture_of_other_formulas": [{"formula": "K2ReCl6", "space_group": "Fm-3m", "share_of_atoms": 0.9, "formation_energy_eV_per_atom": -1.634, "structure_is_from": "the Materials Project"}, {"formula": "Br2", "share_of_atoms": 0.1}], "energy_above_that_mixture_meV_per_atom": 128, "lower_form_from_a_second_start": {"space_group": "P1", "cell": {"a": 6.574, "b": 6.923, "c": 8.788, "alpha": 69.8, "beta": 61.05, "gamma": 58.72}, "sites": [["K", "1a", 0, 0, 0], ["K", "1a", 0.4265, 0.5886, 0.3359], ["Re", "1a", 0.391, 0.3946, 0.8244], ["Br", "1a", 0.8162, 0.9604, 0.4062], ["Cl", "1a", 0.0004, 0.5067, 0.0702], ["Cl", "1a", 0.2142, 0.3125, 0.6964], ["Cl", "1a", 0.264, 0.7653, 0.6765], ["Cl", "1a", 0.513, 0.022, -0.0259], ["Cl", "1a", 0.5496, 0.4941, -0.037], ["Cl", "1a", 0.7759, 0.2858, 0.5961]]}}, "structure": {"cell": {"a": 6.553, "b": 7.074, "c": 8.789, "alpha": 68.72, "beta": 66.81, "gamma": 62.17}, "sites": [["K", "1a", 0, 0, 0], ["K", "1a", 0.4993, 0.5883, 0.3856], ["Re", "1a", 0.3834, 0.3828, 0.8895], ["Br", "1a", 0.9663, 0.6863, 0.3637], ["Cl", "1a", 0.011, 0.5131, 0.0716], ["Cl", "1a", 0.2127, 0.334, 0.7248], ["Cl", "1a", 0.3371, 0.7379, 0.7218], ["Cl", "1a", 0.4393, 0.0233, 0.0611], ["Cl", "1a", 0.555, 0.4392, 0.0483], ["Cl", "1a", 0.7508, 0.241, 0.6991]], "relaxed_in": "r²SCAN+rVV10", "before_relaxation": {"source": "a calculated one from the Alexandria database", "space_group": "P1", "cell": {"a": 6.768, "b": 7.231, "c": 8.705, "alpha": 71.44, "beta": 73.11, "gamma": 69.56}, "sites": [["K", "1a", 0, 0, 0], ["K", "1a", 0.4786, 0.63, 0.4106], ["Re", "1a", 0.4076, 0.3658, 0.9142], ["Br", "1a", 0.9823, 0.6909, 0.3556], ["Cl", "1a", 0.0854, 0.4384, 0.0935], ["Cl", "1a", 0.2359, 0.3246, 0.7323], ["Cl", "1a", 0.3558, 0.7131, 0.7746], ["Cl", "1a", 0.4696, 0.0136, 0.0531], ["Cl", "1a", 0.5924, 0.4044, 0.0861], ["Cl", "1a", 0.7274, 0.2818, 0.7204]]}}, "notes_on_the_results": {"notes": ["The crystal's relaxation moved far from the starting structure.", "Started from a learned potential's guess instead, DFT relaxes the crystal into another form, with space group P1 and 29.68 Å³ per atom, which is 3 meV per atom lower. That form is antiferromagnetic, with moments of up to 1.38 μB within atomic spheres.", "Neighbours in that form: K1 has 8 Cl at 3.04 to 3.77 Å and 1 Br at 3.13 Å [1 more Cl at 3.98 Å]. K2 has 6 Cl at 3.11 to 3.59 Å and 2 Br at 3.33 and 3.74 Å. Re has 6 Cl at 2.27 to 2.37 Å [ReCl₆ octahedron]. Br has 1 Cl at 3.08 Å and 3 K (1 at 3.13, 1 at 3.33 and 1 at 3.74 Å). Cl1 has 1 Re at 2.36 Å and 3 K (1 at 3.19, 1 at 3.25 and 1 at 3.77 Å). Cl2 and Cl3 have 1 Re at 2.31 to 2.34 Å and 2 K at 3.04 to 3.15 Å. Cl4 and Cl5 have 1 Re at 2.36 to 2.37 Å and 3 K at 3.19 to 3.59 Å. Cl6 has 1 Re at 2.27 Å and 1 K at 3.42 Å. The shortest K–Re distance is 3.96 Å.", "The other values and the later notes are of the crystal, and not of that form."], "on_the_method": {"known_error": "On compounds with a large volume per atom in our tests, it missed measured formation enthalpies by 0.06 eV per atom and volumes by 1.7% on average. Its competing phases and elements may have used any of our builds. Put on one zero, their energies agreed within 0.13 meV per atom in nine of ten, but about one magnetic run in fifty ended in another state."}}, "run_times": {"relaxation_and_ground_state": ["The learned potential PET-MAD, first guess at the structure, which DFT may not use (10 atoms): 19 s on 4 vCPUs (AMD EPYC).", "r²SCAN+rVV10 single point, 40 runs (spin-polarised): from 5 s (10 atoms, 48 k-points, light settings) to 49 s (20 atoms, 72 k-points) on 16 vCPUs, summing to 9.9 min.", "r²SCAN+rVV10 single point, 2 runs (10 atoms, 48 k-points, light settings): 6 to 7 s each on 4 vCPUs (AMD EPYC).", "r²SCAN+rVV10 relaxation, 5 runs (10 atoms, spin-polarised): from 7 s (32 k-points, 2 steps) to 53 s (140 k-points, 13 steps) on 16 vCPUs, summing to 1.9 min.", "r²SCAN+rVV10 single point with band energies, 3 runs (20 atoms, spin-polarised): from 16 s (24 k-points, bands at 13 k-points) to 4.8 min (60 k-points, bands at 74 k-points) on 16 vCPUs, summing to 6.1 min.", "r²SCAN+rVV10+SOC single point with band energies (20 atoms, 24 k-points, bands at 13 k-points): 46 s on 16 vCPUs (AMD EPYC).", "Together these used 5.0 vCPU-hours."]}}